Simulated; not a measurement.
{"formula": "C8H8DyNO9", "space_group": "P-1", "property": "effective masses", "method": {"name": "r²SCAN+rVV10 without spin–orbit coupling or phonons, as the bare bands' conductivity masses, averaged over each edge's carriers at 300 K", "program": "Our DFT code and BoltzTraP2 26.3.1"}, "notes": ["A carrier's mass is the harmonic mean over directions.", "The distance to the next band is the least at one k-point, among the states within 0.1 eV of the edge.", "A density-of-states mass gives the effective density of states at 300 K, and can lie under the conductivity mass where a band isn't parabolic.", "Real 4f levels, which are left out, can lie within the gap, and then take the place of a band edge.", "Values are capped at 50 mₑ. A heavier mass is only rough, and the interpolation's noise can make it far too light.", "Coordinates of k are in the reciprocal axes of the conventional cell.", "The remaining notes are on the crystal's structure and ground state.", "Dy is calculated as trivalent, with its 4f electrons held in the core, so their moment and levels are left out. Its PAW file is pslibrary's, regenerated with an added f projector that was set by agreement with VASP.", "The gap in r²SCAN+rVV10 is usually too narrow, but the 4f levels that are left out, above all Pr's and Tb's, can really lie inside a wide gap, and make the real one narrower still."], "caution": "Some of these results are doubtful; see the notes after them.", "structure": {"cell": {"a": 6.383, "b": 9.521, "c": 9.585, "alpha": 72.32, "beta": 78.04, "gamma": 80.44}, "sites": [["N", "2i", 0.2311, 0.0539, 0.4556], ["H", "2i", 0.058, 0.3545, 0.7105], ["H", "2i", 0.0186, 0.4046, 0.3397], ["H", "2i", 0.0342, 0.248, 0.8666], ["H", "2i", 0.1008, 0.3344, 0.0998], ["H", "2i", 0.1163, 0.2111, 0.5677], ["H", "2i", 0.2654, 0.9817, 0.555], ["H", "2i", 0.2747, 1.0053, 0.8047], ["H", "2i", 0.298, 0.8402, 0.8175], ["Dy", "2i", 0.4111, 0.7116, 0.2004], ["C", "2i", 0.091, 0.2955, 0.3342], ["C", "2i", 0.1374, 0.2549, 0.2023], ["C", "2i", 0.143, 0.1912, 0.4599], ["C", "2i", 0.2258, 0.1132, 0.1977], ["C", "2i", 0.272, 0.0046, 0.331], ["C", "2i", 0.2668, 0.0742, 0.0562], ["C", "2i", 0.382, 0.4828, 0.5178], ["C", "2i", 0.4462, 0.5597, 0.9394], ["O", "2i", 0.0514, 0.6944, 0.2095], ["O", "2i", 0.262, 0.5535, 0.4265], ["O", "2i", 0.2642, 0.9376, 0.7495], ["O", "2i", 0.2787, 0.1806, 0.9355], ["O", "2i", 0.2863, 0.9416, 0.055], ["O", "2i", 0.3292, 0.3853, 0.6373], ["O", "2i", 0.3476, 0.871, 0.3451], ["O", "2i", 0.3806, 0.6825, 0.9659], ["O", "2i", 0.4333, 0.5249, 0.8261]], "relaxed_in": "r²SCAN+rVV10", "starting_structure": "a measured one from the Crystallography Open Database"}, "values": {"electron_mass_mₑ": 4.4, "electron_masses_by_direction_mₑ": {"at 16° from [10−1]": 3.2, "at 12° from b": 4.9, "at 18° from [1−11]": 5.9}, "electron_mass_within_layers_mₑ": 4.5, "electron_density_of_states_mass_mₑ": 3.7, "effective_density_of_conduction_states_at_300_K_per_cm3": 1.8e+20, "conduction_bottom_at": "zone-boundary point k = (0.5, 0, 0.5)", "distance_to_the_next_conduction_band_eV": 0.12, "hole_mass_mₑ": 17, "hole_masses_by_direction_mₑ": {"at 2° from a": 6.9, "at 11° from b": 37, "normal to the ab plane": "over 50"}, "hole_mass_within_layers_mₑ": "over 50", "hole_density_of_states_mass_mₑ": 11, "effective_density_of_valence_states_at_300_K_per_cm3": 9.6e+20, "valence_top_at": "zone-boundary point k = (0, 0, 0.5)", "distance_to_the_next_valence_band_eV": 0.08}, "ground_state": {"method": "r²SCAN+rVV10", "program": "our DFT code", "energy_above_hull_meV_per_atom": 113, "magnetic_order_without_4f_moments": "none"}, "notes_on_the_results": {"notes": ["Holes, whose edge lies at the zone-boundary point k = (0, 0, 0.5): 6.94 mₑ at 2° from a, 36.6 at 11° from b and 260 normal to the ab plane, with a harmonic mean of 17.1. Within the layers the mass runs from 31.3 mₑ at 7° from b to 150 at 12° from the normal to the ab plane, with a harmonic mean of 52, or 38.5 with the heavier counted as 50. Their density-of-states mass, with all bands and valleys, is 11.3 mₑ. At the edge's own wavevector, the next band lies 0.12 eV lower. Among the states within 0.1 eV of the edge, that vertical distance falls to about 0.08 eV.", "HSE06 puts the valence top at Γ, so the holes' masses may differ from these."], "on_the_method": {"known_error": "We have no test on bands as narrow as its electrons' and holes', whose masses depend strongly on the functional, and whose real carriers often hop as small polarons."}}, "run_times": {"this_property": ["Our DFT code, r²SCAN+rVV10 single point with band energies, 5 runs (54 atoms, 24 k-points): from 11 s (bands at 1 k-point) to 60 s (bands at 320 k-points) on 16 vCPUs, summing to 3.8 min.", "BoltzTraP2, band interpolation and Boltzmann transport (54 atoms, 4 bands, 312 irreducible k-points): 2 s on 4 vCPUs (AMD EPYC).", "Together these used 61 vCPU-minutes."]}}